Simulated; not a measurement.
{"formula": "UCo6Ge6", "space_group": "P6/mmm", "property": "Bader charges", "method": {"name": "r²SCAN, with Bader's analysis of the density", "program": "our DFT code", "known_error": "In our tests on over 100 crystals, our DFT code's and VASP's mean charges of an element differed by 0.01 e in the median, and by about 0.3 e at most, in perchlorates, where our DFT code's match a calculation with all the electrons."}, "notes": ["Sites are numbered by element in the order of the structure's list, and are given only where an element's atoms differ by 0.05 e or more.", "A Bader charge is not an oxidation state: in a salt it's usually smaller, and in an alloy it also counts how the atoms share the space.", "Our own script averages the atoms' charges, and gives any maximum of the density on a bond between two like atoms of a non-metal or metalloid to those atoms.", "Electrons between the atoms, as in an electride, count as an atom's unless the density has a maximum there.", "The values leave out spin–orbit coupling.", "The remaining notes are on the crystal's structure and ground state.", "r²SCAN puts the magnetic metals Cr, Fe and Co too low in energy beside many of their compounds, so one that has been made can seem unstable, most of all where that element is among its competing phases.", "A partly filled 5f shell has several states in r²SCAN, and a calculation can end in one that is up to 0.1 eV per atom above the lowest, with another gap and another ranking of the magnetic orders. In our tests, r²SCAN's volumes for metals with moments on uranium ran from 4% too small to 7% too large.", "DFT can miss strong correlation in the 5f bands of uranium, so the real states at the Fermi level may be quite different.", "r²SCAN can give a metal moments that are too large, or that the real one lacks, and can choose the wrong order."], "caution": "The crystal's structure or ground state is in some doubt; see the notes after the results.", "values": {"mean_charges_e": {"U": 1.39, "Co": -0.16, "Ge": -0.07}, "charges_of_unlike_sites_e": {"Ge1": -0.27, "Ge2": 0.12, "Ge3": -0.07}, "mean_basin_volumes_Å3": {"U": 18.2, "Co": 11.4, "Ge": 14.5}}, "structure": {"cell": {"a": 5.069, "c": 7.808}, "sites": [["U", "1a", 0, 0, 0], ["Co", "6i", 0.5, 0, 0.2521], ["Ge", "2c", "1/3", "2/3", 0], ["Ge", "2d", "1/3", "2/3", 0.5], ["Ge", "2e", 0, 0, 0.3469]], "relaxed_in": "r²SCAN", "starting_structure": "a calculated one from the Materials Project"}, "ground_state": {"method": "r²SCAN", "program": "our DFT code", "energy_above_hull_meV_per_atom": 122, "magnetic_order": "ferromagnetic"}, "notes_on_the_results": {"notes": ["The remaining notes are on the crystal's structure and ground state.", "The ground state's moments on uranium are the spins alone, without the orbital moments that spin–orbit coupling brings. The real moments on uranium, and their order, may be quite different, and in many such metals they vanish."]}, "run_times": {"this_property": ["Our DFT code, r²SCAN single point with Bader charges (13 atoms, 1,152 k-points, spin-polarised): 53 s on 16 vCPUs (AMD EPYC)."]}}